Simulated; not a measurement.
{"formula": "CoTiO3", "space_group": "R-3", "property": "relaxed structure and ground state", "method": {"name": "HSEsol", "program": "dft", "in_general": "The crystal is relaxed with density functional theory in a plane-wave PAW code, using HSEsol, a hybrid of PBEsol with a quarter of exact exchange at short range, with spin. DFT starts from a learned potential's guess (PET-MAD or PET-OMat) where that lies near the starting structure, and from the starting structure too where the guess goes far. A few collinear magnetic orders are tried wherever a moment survives, and the relaxation keeps the starting symmetry unless such an order lowers it. All this is at 0 K, for perfectly ordered crystals, without zero-point energy, spin–orbit coupling, a Hubbard U or long-range dispersion forces. Here r²SCAN relaxes each crystal first and searches its magnetic orders. HSEsol then relaxes it again on a coarser k-mesh, and its energy is corrected to the usual mesh by the change that r²SCAN shows between the two. In HSE06, where we tested it, that leaves an error of about 2 meV per atom in an insulator, and up to 20 in a metal. Where both functionals give a crystal no moments and a gap of over 0.15 eV, and r²SCAN shows that the coarser mesh displaces its structure, that is corrected in the same way.", "caveats": ["The hcp Co that was compared keeps the crystal's symmetry. In our tests in HSE06, a state of its d orbitals with lower symmetry lay up to 0.11 eV per atom below that, though still above fcc Co.", "HSEsol keeps HSE06's screening length, which HSE06's authors chose partly by its agreement with 13 solids' measured band gaps, and this crystal may have been among them."]}, "notes": ["The hcp Co that was compared keeps the crystal's symmetry. In our tests in HSE06, a state of its d orbitals with lower symmetry lay up to 0.11 eV per atom below that, though still above fcc Co."], "values": {"volume_Å3_per_atom": 9.98, "density_g_per_cm3": 5.15, "formation_energy_eV_per_atom": -2.592, "band_gap_eV": 3.53, "least_direct_gap_eV": 3.55, "magnetic_order": "antiferromagnetic", "net_spin_moment_μB_per_formula_unit": 0.0, "largest_atomic_spin_moment_μB": 2.58}, "structure": {"cell": {"a": 5.016, "c": 13.736}, "sites": [["Co", "6c", 0, 0, 0.1441], ["Ti", "6c", 0, 0, 0.3547], ["O", "18f", 0.0185, 0.3719, 0.9208]], "relaxed_in": "HSEsol", "starting_structure": "a measured one from the Crystallography Open Database", "before_relaxation": {"space_group": "R-3", "cell": {"a": 5.065, "c": 13.92}, "sites": [["Co", "6c", 0, 0, 0.1451], ["Ti", "6c", 0, 0, 0.3535], ["O", "18f", 0.0203, 0.3777, 0.9217]]}}, "measured": ["Measured at an unlisted temperature: a = 5.065 Å and c = 13.920 Å (Newnham et al., Acta Crystallographica 17, 240, 1964; COD 2310633). The relaxed volume is 3.2% smaller. In the measured cell, the relaxed fractional coordinates put every atom within 0.03 Å of its measured place."], "notes_on_the_results": {"notes": ["Relaxed CoTiO₃: space group R-3, 10 atoms in the primitive cell, 9.98 Å³ per atom, 5.15 g/cm³", "Neighbours: Co has 6 O (3 at 2.03 and 3 at 2.15 Å) [CoO₆ octahedron, angles 76 to 102°]. Ti has 6 O (3 at 1.86 and 3 at 2.06 Å) [TiO₆ octahedron, uneven bonds, angles 80 to 103°]. O has 2 Ti at 1.86 and 2.06 Å and 2 Co at 2.03 and 2.15 Å. The shortest Co–Ti distance is 2.89 Å, Ti–Ti 2.95 Å and Co–Co 2.96 Å.", "Formation energy: −2.592 eV per atom, from ferromagnetic fcc Co (space group Fm-3m; HSEsol puts this form 172 meV per atom lower than hcp Co), ω-Ti (space group P6/mmm, ferrimagnetic in the lowest state that our search found in HSEsol, unlike the real metal; HSEsol puts this form 27 meV per atom lower than hcp Ti) and O₂ molecules.", "Magnetism: antiferromagnetic, with no net moment. Spins are parallel out to 2.96 Å, and opposed in all of the Co–Co pairs at 3.96 Å and in none at 5.02 Å. The moments within atomic spheres, whose radii are about 0.4 of each atom's shortest bond and so grow with it, are Co ±2.58, Ti ±0.03, O ±0.05 μB. r²SCAN searched the magnetic orders from nine collinear starts, and its best with opposed spins was then relaxed in HSEsol, as were parallel spins. In HSEsol it lies 3.8 meV per Co below them. In r²SCAN itself, the best order with opposed spins lies 5.2 meV per Co below parallel spins.", "r²SCAN had relaxed the crystal to 10.19 Å³ per atom.", "Band gap (HSEsol): 3.53 eV, indirect. The least direct gap is 3.55 eV. That is in the zone of the magnetic cell, which is twice as large as the crystal's primitive cell and folds its bands. On this structure r²SCAN's gap is 1.31 eV, and its least direct gap is 1.38 eV."]}, "run_times": {"this_calculation": ["r²SCAN single point, 12 runs: from 2 s (10 atoms, 4×4×4 k-mesh, light settings) to 60 s (20 atoms, 32 k-points, spin-polarised, light settings) on 4 vCPUs, summing to 4.1 min.", "r²SCAN single point, 5 runs (spin-polarised): from 11 s (10 atoms, 8×8×8 k-mesh) to 21 s (20 atoms, 256 k-points) on 16 vCPUs, summing to 80 s.", "r²SCAN relaxation (10 atoms, 98 k-points, spin-polarised, 8 steps): 18 s on 16 vCPUs (Intel Xeon).", "HSEsol single point, 4 runs (spin-polarised): from 30 s (10 atoms, 4×4×4 k-mesh) to 90 s (20 atoms, 32 k-points) on 16 vCPUs, summing to 4.6 min.", "PBEsol+U single point, 4 runs (spin-polarised): from 2 s (10 atoms, 3×3×3 k-mesh) to 13 s (20 atoms, 16 k-points) on 4 vCPUs, summing to 25 s.", "PBEsol+U search for the lowest filling of the orbitals, 2 runs (spin-polarised, light settings): 30 s (10 atoms, 3×3×3 k-mesh) and 78 s (20 atoms, 16 k-points) on 4 vCPUs (Intel Xeon).", "HSEsol relaxation, 2 runs (spin-polarised, 6 steps): 2.0 min (10 atoms, 4×4×4 k-mesh) and 17 min (20 atoms, 32 k-points) on 16 vCPUs (Intel Xeon).", "r²SCAN single point with band energies, 2 runs (20 atoms, 242 k-points, spin-polarised): 17 s (bands at 18 k-points) and 24 s (bands at 47 k-points) on 16 vCPUs (Intel Xeon).", "HSEsol single point with band energies (20 atoms, 32 k-points, bands at 1 k-point, spin-polarised): 82 s on 16 vCPUs (Intel Xeon).", "Together these used 7.7 vCPU-hours."]}}